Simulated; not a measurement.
{"film": "amorphous In–Ga oxide (In:Ga = 2:1)", "defect": "an oxygen vacancy", "method": "Plane-wave PAW DFT in VASP 6.6.1, with the potentials In_d, Ga_d_GW, Zn, O and H, at 450 eV, in a periodic amorphous cell of about 72 metal atoms, made self-consistent at the one k-point (¼, ¼, ¼). Each run begins with a rough one in PBEsol, which in a charged cell gives a BRMIX warning, as it starts from neutral atoms. Every run is a single point at a structure that r²SCAN relaxed in our DFT code, in a cell that a learned potential had quenched. A defect's structure is a minimum from a search about one site. It needn't be the lowest there, nor its charge the stable one. The cell has one defect for about 100 O, and a uniform background cancels any charge. Its O are matched to the perfect film's by the least movement, which also names any vacant site, and a distance from the defect is from the nearest of that site and its H. The O K edge is the absorption of X-rays by one O's 1s electron, in the dipole approximation, as the mean of three polarisations. The cell is made self-consistent, without spin, with a whole 1s electron or half of one taken from that O and from the cell, in the meta-GGA r²SCAN or LAK. With that density held, the empty levels are found at four special k-points. A line's energy is its level, plus the cost in total energy of the whole hole in the same functional, plus one constant for each method, which puts crystalline ZnO's highest peak at 537.6 eV, the median of seven published spectra, which span 1.1 eV. Lines are Gaussians, 1 eV wide at half height, and there are no vibrations or excitations of a second electron. Everything is for 528 to 548 eV. The edge is where the cross-section first reaches 0.25 Mb, the mean energy is weighted by it, and a peak is a maximum that stands out by 3% of the highest. An initial-state shift is the depth of r²SCAN's 1s level with no hole, less the mean in the perfect cell. For that, the levels of the half of the atoms that lie furthest from the defect are aligned with the perfect cell's. The O is the hydroxyl's, or at a vacancy the one within 4 Å whose level the vacancy changes most, up or down. It's compared with the O at the same site of the perfect film. A film's spectrum would be the mean over all its O. The initial-state shifts aren't corrected for the charged defect's periodic images or background. In, Ga and Zn count as bonded to O within 2.65, 2.35 and 2.5 Å, and to H within 2.45, 2.2 and 2.25, and H to O within 1.3.", "film's_making": "The film is modelled by 8 cubic, periodic and stoichiometric cells of 180 atoms, with no surface and no hydrogen of their own. A learned potential cooled each from a melt, at 10 K/ps from 1,900 to 700 K, at no pressure. r²SCAN relaxed the cells to zero pressure, though a cube keeps a shear stress of about 1 GPa, and aged them: it put a vacancy (neutral, and +2) or a proton at each O, or a hydride beside each metal atom, relaxed, undid that and relaxed again, and kept any form that was over 0.04 eV lower with no O–O or metal–metal bond. A wider search can still find lower ones. A sputtered or ALD film isn't made so, and its structure may differ.", "known_errors": "At three sites in r²SCAN with a whole hole, a 3×3×3 mesh in place of the four k-points changed the cross-section by 1% on average, and moved the edge and peaks by at most 0.1 eV, though a faint peak can come or go. No larger cell was tried, and no second code has repeated a spectrum.", "lab_check": "Six measured peaks of crystalline β-Ga₂O₃, In₂O₃ and Mg(OH)₂ were compared with our nearest ones. On the scale that we had fixed beforehand, from the highest peaks of ZnO and MgO, r²SCAN's with a whole hole were 1.0 eV off on average, or 30% of the peaks' spacing, which misses our bar of 15%. That matched different peaks of MgO, so after seeing the spectra we set the scale here on ZnO alone. On it the miss is 0.5 eV (15%) with a whole hole in either functional, which is no fresh test. Half a hole does as well on the oxides, but gives no separate first peak in the hydroxide. The heights weren't checked, and we found no measured spectrum of a film like these or of a defect.", "series": "O K edges: oxygen vacancies in amorphous In–Ga oxide (In:Ga = 2:1)", "cell": {"name": "cell 4, site 86", "atoms_with_no_defect": "In48 Ga24 O108", "side_Å": 13.19, "film's_density_g/cm³": 6.44}, "charge": "+2", "metals_about_the_vacant_site_in_the_perfect_film": "In2Ga", "atoms_within_4_Å_of_the_defect_or_described_below,_by_their_numbers_in_this_cell,_xyz_in_Å": "the vacant site: 0.00 0.00 0.00; Ga 57: 1.89 -0.17 -0.56; O 142: 1.16 1.59 -0.52; In 24: -0.64 1.08 -1.76; O 126: 1.50 -1.69 0.36; O 174: -1.68 1.63 -0.03; O 92: 0.78 -0.48 -2.32; In 32: -2.22 0.13 1.40; O 113: -2.23 -1.72 0.51; O 81: -0.59 -0.34 2.85; O 79: 2.72 0.41 1.17; In 45: 1.47 -0.88 2.49; O 77: -2.07 -0.47 -2.50; Ga 66: 2.32 2.30 0.99; In 37: -0.60 3.37 0.94; O 154: 0.74 2.54 2.40; O 94: 3.41 -0.02 -1.60; In 2: -3.27 -1.59 -1.26; In 1: 1.55 -3.49 -0.73; O 148: 0.61 2.12 -3.22; O 156: -2.27 1.81 2.60; In 27: -0.48 -1.73 -3.50", "about_this_form": ["A wider search in r²SCAN has since found a lower form at this site and charge."], "O": "atom 79", "is": "the most changed O within 4 Å", "neighbours_(and_how_many_O_each_metal_has)": "Ga at 1.93 Å (6 O), Ga at 2.02 Å (5 O), In at 2.22 Å (6 O), In at 2.23 Å (6 O)", "from_the_defect_Å": 3.0, "in_the_perfect_film": "Ga at 1.85 Å (5 O), Ga at 2.05 Å (5 O), In at 2.18 Å (6 O), In at 2.29 Å (7 O)", "moved_from_there_Å": 0.23, "initial-state_shift_in_r²SCAN_eV": -0.08, "of_which_the_change_from_the_perfect_film_eV": -0.36, "absorption_in_the_perfect_film": {"cross-section_in_Mb_at_every_0.5_eV_from_528_eV": {"r²SCAN, whole hole": "0.00 0.00 0.00 0.00 0.00 0.00 0.02 0.06 0.16 0.38 0.69 0.86 0.90 0.85 0.73 0.59 0.53 0.55 0.71 0.95 1.06 1.05 0.97 0.87 0.83 0.79 0.65 0.53 0.47 0.44 0.38 0.31 0.25 0.24 0.25 0.23 0.22 0.22 0.21 0.23 0.28", "r²SCAN, half a hole": "0.00 0.00 0.00 0.00 0.00 0.02 0.05 0.10 0.22 0.44 0.70 0.84 0.79 0.76 0.76 0.65 0.54 0.58 0.78 0.97 1.11 1.18 1.13 1.07 1.14 1.10 0.90 0.75 0.69 0.62 0.51 0.39 0.34 0.33 0.30 0.27 0.26 0.24 0.25 0.29 0.32", "LAK, whole hole": "0.00 0.00 0.00 0.00 0.00 0.00 0.02 0.07 0.17 0.39 0.68 0.85 0.88 0.82 0.71 0.58 0.52 0.54 0.70 0.91 1.00 0.98 0.91 0.83 0.80 0.76 0.63 0.51 0.46 0.43 0.39 0.31 0.25 0.23 0.25 0.23 0.21 0.21 0.21 0.23 0.28"}, "peaks_in_eV_(and_Mb)": {"r²SCAN, whole hole": "533.9 (0.90), 538.1 (1.07)", "r²SCAN, half a hole": "533.6 (0.84), 538.5 (1.18), 540.1 (1.15)", "LAK, whole hole": "533.9 (0.88), 538.1 (1.00)"}, "edge_eV": {"r²SCAN, whole hole": 532.24, "r²SCAN, half a hole": 532.1, "LAK, whole hole": 532.23}, "mean_energy_eV": {"r²SCAN, whole hole": 538.5, "r²SCAN, half a hole": 538.85, "LAK, whole hole": 538.49}}, "absorption_with_the_defect": {"cross-section_in_Mb_at_every_0.5_eV_from_528_eV": {"r²SCAN, whole hole": "0.00 0.00 0.00 0.00 0.00 0.01 0.04 0.11 0.27 0.55 0.75 0.71 0.73 0.78 0.68 0.60 0.57 0.54 0.60 0.68 0.75 0.85 1.02 1.13 1.10 1.01 0.87 0.67 0.49 0.39 0.34 0.32 0.30 0.27 0.27 0.27 0.27 0.28 0.28 0.28 0.28", "r²SCAN, half a hole": "0.00 0.00 0.00 0.00 0.01 0.04 0.08 0.16 0.33 0.57 0.77 0.75 0.68 0.72 0.73 0.69 0.58 0.57 0.64 0.68 0.72 0.82 1.02 1.21 1.37 1.44 1.30 0.98 0.70 0.56 0.48 0.43 0.39 0.35 0.34 0.34 0.34 0.34 0.34 0.33 0.33", "LAK, whole hole": "0.00 0.00 0.00 0.00 0.00 0.02 0.05 0.12 0.29 0.56 0.72 0.67 0.69 0.74 0.66 0.59 0.57 0.53 0.57 0.64 0.70 0.80 0.96 1.08 1.06 0.97 0.84 0.68 0.51 0.40 0.34 0.31 0.29 0.28 0.27 0.27 0.27 0.27 0.27 0.28 0.28"}, "peaks_in_eV_(and_Mb)": {"r²SCAN, whole hole": "533.1 (0.75), 534.4 (0.78), 539.6 (1.14)", "r²SCAN, half a hole": "533.2 (0.79), 534.8 (0.73), 540.5 (1.44)", "LAK, whole hole": "533.0 (0.73), 534.4 (0.75), 539.6 (1.08)"}, "edge_eV": {"r²SCAN, whole hole": 531.95, "r²SCAN, half a hole": 531.8, "LAK, whole hole": 531.91}, "mean_energy_eV": {"r²SCAN, whole hole": 538.74, "r²SCAN, half a hole": 539.07, "LAK, whole hole": 538.75}}, "change_from_the_perfect_film_eV": {"edge": {"r²SCAN, whole hole": -0.29, "r²SCAN, half a hole": -0.29, "LAK, whole hole": -0.31}, "mean energy": {"r²SCAN, whole hole": 0.24, "r²SCAN, half a hole": 0.23, "LAK, whole hole": 0.26}}, "run_times": ["r²SCAN ground state, with core levels and field gradients, in VASP, 2 runs (179 to 180 atoms): 510 to 1,107 s each on 16 vCPUs (AMD EPYC).", "r²SCAN single point with a core hole, and its absorption at that density, in VASP, 2 runs (179 to 180 atoms): 2,040 to 2,820 s each on 16 vCPUs (AMD EPYC).", "r²SCAN single point with half a core hole, and its absorption at that density, in VASP, 2 runs (179 to 180 atoms): 3,167 to 3,554 s each on 16 vCPUs (AMD EPYC, Intel Xeon).", "LAK single point with a core hole, and its absorption at that density, in VASP, 2 runs (179 to 180 atoms): 2,692 to 2,923 s each on 16 vCPUs (AMD EPYC, Intel Xeon).", "LAK ground state, with core levels and field gradients, in VASP, 2 runs (179 to 180 atoms): 707 to 1,128 s each on 16 vCPUs (AMD EPYC, Intel Xeon)."]}